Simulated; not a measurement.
{"formula": "RbYbInTe3", "space_group": "Cmcm", "property": "orbital make-up of the electronic states", "method": {"name": "r²SCAN+rVV10, with Löwdin's projections of the states", "program": "our DFT code", "known_error": "In our tests on 61 crystals, our DFT code and VASP agreed within 0.05 eV on a centre and 1 point on a share nine times in ten, but another choice of orbitals often changes a share by 10 to 60% of itself, and typically moves a centre by 0.1 eV, or by 0.3 for an early metal's d and 0.7 for a metal's p."}, "notes": ["Our DFT code projects the states on free atoms' orbitals, made orthogonal by Löwdin's method, and our own script averages over energy, so counts and shares are approximate.", "A shell's centre is the mean energy of the middle 80% of its filled states, over all its element's atoms, and its marks are the means around their 10% and 90% points. Its count includes its share of the bonds, so a formally empty shell has one too.", "Densities of states are of both spins, and are converged to about 5%, except beside narrow peaks and in dips. Those at the Fermi level are averaged over about 0.1 eV, so beside a steep edge they take in its tail.", "The empty d shell of Rb isn't projected on, though those of Ca, Sr and Ba are. So the other atoms' figures take in part of that weight, and can read up to about a fifth higher than they would beside one of those three.", "The rest of the states lies in shells that aren't named, such as most elements' outer s, or in no orbital, as between the atoms. Most metals' empty p shells aren't projected on, so their neighbours' counts and shares take in part of that weight.", "The d shell of Yb is wide enough to take in part of the neighbours' states, so its weight in the filled states and at the Fermi level can be too high.", "The remaining notes are on the crystal's structure and ground state.", "r²SCAN binds trivalent Yb too weakly, by about 0.6 eV for each Yb atom beyond its usual error, and divalent YbCl₂ by 0.4, in our tests against measurement."], "caution": "The crystal's structure or ground state is in some doubt; see the notes after the results.", "structure": {"cell": {"a": 4.581, "b": 16.053, "c": 11.87}, "sites": [["Rb", "4c", 0, 0.2484, 0.25], ["Yb", "4a", 0, 0, 0], ["In", "4c", 0, 0.5371, 0.25], ["Te", "4c", 0, 0.9288, 0.25], ["Te", "8f", 0, 0.3691, 0.5546]], "relaxed_in": "r²SCAN+rVV10", "starting_structure": "a calculated one from the Open Quantum Materials Database"}, "values": {"filled_shells": {"Rb 4p": {"electrons_per_atom": 6.0, "centre_eV": -12.57, "lower_mark_eV": -12.8, "upper_mark_eV": -12.2}, "Yb 5d": {"electrons_per_atom": 1.6, "centre_eV": null, "lower_mark_eV": null, "upper_mark_eV": -2.4}, "Yb 4f": {"electrons_per_atom": 13.8, "centre_eV": -0.3, "lower_mark_eV": -0.5, "upper_mark_eV": -0.2}, "In 5s": {"electrons_per_atom": 1.1, "centre_eV": -7.27, "lower_mark_eV": -12.3, "upper_mark_eV": -4.4}, "In 5p": {"electrons_per_atom": 1.8, "centre_eV": null, "lower_mark_eV": null, "upper_mark_eV": -3.0}, "Te 5s": {"electrons_per_atom": 1.7, "centre_eV": -11.76, "lower_mark_eV": -12.8, "upper_mark_eV": -9.0}, "Te 5p": {"electrons_per_atom": 4.6, "centre_eV": -3.17, "lower_mark_eV": -5.1, "upper_mark_eV": -2.1}}, "states_at_the_fermi_level_per_eV_per_atom": null, "mean_states_per_eV_per_atom_in_ranges_from_the_fermi_level": {"−1.5 to 0 eV": 1.55, "−0.3 to 0 eV": null, "0 to 0.3 eV": 0.18, "0 to 1.5 eV": 0.26}, "shares_at_the_fermi_level_percent": {"Yb 4f": 88, "Te 5p": 5, "In 5s": 4, "In 5p": 1, "Yb 5d": 1, "Te 5s": 1, "the rest": 1}, "states_at_the_fermi_level_per_eV_per_atom_of_its_element": null}, "ground_state": {"method": "r²SCAN+rVV10", "program": "our DFT code", "energy_above_hull_meV_per_atom": 40, "magnetic_order": "ferromagnetic", "kind_of_order_is_decided_in_this_method": false}, "notes_on_the_results": {"notes": ["Part of Yb 5d lies far down, among the s bands, which pull its lower mark down to −11.9 eV, and can pull its centre too, which comes out at −5.32 eV, so neither is given as a value.", "Part of In 5p lies far down, among the s bands, which pull its lower mark down to −12.0 eV, and can pull its centre too, which comes out at −5.64 eV, so neither is given as a value.", "Energies are from the Fermi level, and states are counted down to −12 eV, or −17 for Rb 4p, Yb 5d, In 5s, In 5p, Te 5s and Te 5p. A shell may have gaps between its marks, so its centre is a mean and needn't be a level. Weight in a distant band can pull a mark far out, and the centre too.", "No value is given for the states at the Fermi level, since the states vary too steeply with energy there for an average to describe them.", "No value is given for the mean density of states from −0.3 to 0 eV, since the k-mesh may be too coarse for it.", "Within 1.5 eV of the Fermi level the density of states, per eV and atom and averaged over about 0.1 eV, is highest (7.35) at −0.30 eV. It stays above half of that from −0.42 to −0.18 eV. Unaveraged, it is under 0.002, as in a gap or a very light band, from about −1.67 to −0.62 eV.", "These states are calculated without spin–orbit coupling, which would split In 5p, Rb 4p, Te 5p and Yb 4f.", "The remaining notes are on the crystal's structure and ground state.", "The magnetic order is undecided, since no order with opposed spins was tried. DFT often gives a metal weak moments that the real one lacks, so this one's may not be real.", "r²SCAN puts ytterbium's filled 4f states too high, which often closes a gap, and then makes its magnetic order unreliable. In that functional the crystal's electrons nearly fill whole bands, so the real one may well be a semiconductor.", "Its moment on Yb probably comes from its 4f states lying too high, since divalent Yb has none."]}, "run_times": {"this_property": ["Our DFT code, r²SCAN+rVV10 single point with density of states (12 atoms, 192 k-points, 1,350-point k-mesh for the density of states, spin-polarised): 5.0 min on 16 vCPUs (Intel Xeon)."]}}